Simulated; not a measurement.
{"material": "amorphous SiO₂/largely crystalline HfO₂ with an oxide layer of Be", "family": "dipole layers between amorphous silica and largely crystalline hafnia", "design": {"dopant": "Be", "codopant": null, "share": 50}, "added_cations_1e14_per_cm2": {"Be": 7.26}, "method": "Learned potentials made this structure. NEP89 quenched the two films, and PET-MAD relaxed them, and then, with every mass set to 25 u, melted the middle of the stack at 5000 K, held it at 3200 K for 4.5 ps, cooled it to 1400 K in 9 ps and then to 100 K, and relaxed it. r²SCAN at 500 eV (PAW, Γ point, dipole correction) then relaxed it for up to 12 steps, towards 0.12 eV/Å. Atoms tagged 0 stayed where the potentials put them, and those tagged 2 moved as one body. The undoped stacks' and crystalline oxides' values were calculated beforehand in the DFT code, with the same PAW files. A threshold shift is the vacuum step of a blank, which is the same stack with a layer of HfO₂, less this stack's.", "check_against_measurements": "This method missed its check: for six elements, differences between mean shifts were 0.32 V off, where 0.25 was allowed and predicting no change gives 0.44. That supports a large change's direction, and not its size. The other quantities are unchecked. No measured shift was compared for Be.", "limits": "There is no silicon channel, gate metal or fixed charge, and the layer was put at the interface by hand. The potentials have no explicit long-range electrostatics. PET-MAD's energies favour large dipoles more than r²SCAN's do, so it probably exaggerates differences between layers. The slab's free faces can set its gap. The melt's height is fixed by an assumed volume for each oxide, which the added thickness mostly repeats.", "note": "This is one small glass. Its step scatters from glass to glass by 0.6 to 1.2 V, depending on the layer, so only the mean of many is a prediction. A state's shares are as the DFT code divides it among the atoms, and another division would give other shares.", "zero_of_the_shifts": "The blank only adds HfO₂ to HfO₂, which should shift nothing, yet its vacuum step lies 0.26 ± 0.05 V from that of the stack with no layer, for an unknown cause. So the zero of these shifts is unsure by about that much, and those from the blank were mostly more negative than the measured ones.", "threshold_shift_of_all_cells_V": {"mean": 0.151, "standard_error": 0.078, "cells": 127, "mean_from_the_stack_with_no_layer": 0.411}, "r2SCAN": {"vacuum_step_hafnia_less_silica_eV": -2.353, "slab_gap_eV": 3.173, "highest_filled_state_shares": {"O": 0.94, "Si": 0.04, "Hf": 0.0, "Be": 0.02}, "lowest_empty_state_shares": {"O": 0.4, "Si": 0.0, "Hf": 0.6, "Be": 0.0}, "threshold_shift_V": 0.958, "largest_force_left_eV_per_angstrom": 0.067, "dopants": {"Be": {"effective_coordination_number": 3.34, "oxygen_bond_angstrom": 1.6, "share_of_its_oxygens_on_Si": 0.71, "share_of_its_oxygens_on_Hf": 0.38}}, "Si_O_Si_bridges": 40, "oxygens_on_one_Si": 16, "O_O_bonds": 0}, "structure_from_the_learned_potentials": {"cell_angstrom": [10.5, 10.5, 28.0], "elements": "O O Si O Si O O O O O Si Si O O O O O O O Si O O Si O O O O O Si O O O O Si O Si O Si O O Si O O O Si O O O Si O Si Si Si Si Si O O O O O O O O O Si Si Si Si O Si O Si O O O Hf O O O O O O O Hf Hf O O O O O Hf Hf O O O O O O Hf Hf O O Hf O Hf O O Hf Hf O Hf Hf O O Hf O Hf O O Hf O O O O O O Hf O Hf O O Hf O O O Hf O Hf Hf O O Hf Hf O O Be O O O Be Be Be O Be Be O O O Be Be", "tags": "1110110010000111110001001100101010111010100110110100000000110000011111112122121211122221112122111121111112211221122212222121222211221112112221121111111111111111", "positions_angstrom": [[0.599, 8.973, 12.916], [10.163, 4.424, 9.692], [1.211, 0.725, 9.446], [2.556, 7.418, 8.933], [0.718, 6.134, 14.325], [6.174, 2.795, 13.162], [2.048, 0.667, 8.106], [3.734, 3.728, 6.172], [1.366, 9.699, 10.0], [0.396, 8.59, 7.889], [4.088, 7.032, 8.583], [5.14, 9.681, 7.054], [4.251, 5.845, 7.495], [2.263, 0.623, 12.808], [4.784, 0.053, 12.169], [8.859, 4.797, 12.16], [0.375, 7.465, 10.413], [8.896, 8.011, 12.029], [7.866, 5.01, 7.784], [4.957, 4.532, 6.857], [5.914, 10.472, 8.255], [8.124, 0.031, 9.695], [1.022, 4.642, 8.746], [4.654, 8.32, 7.793], [6.772, 9.115, 13.049], [6.221, 9.03, 10.407], [7.579, 8.41, 8.084], [7.849, 2.363, 8.523], [7.03, 2.735, 14.482], [9.134, 9.117, 6.012], [1.66, 3.82, 12.354], [1.551, 3.405, 7.834], [7.431, 4.3, 10.112], [1.189, 8.236, 9.237], [7.824, 6.667, 14.006], [10.49, 7.77, 11.956], [4.781, 7.818, 12.188], [7.139, 3.821, 8.603], [2.851, 6.211, 11.804], [9.204, 5.132, 5.64], [2.345, 3.225, 11.061], [6.347, 9.361, 5.978], [3.873, 10.435, 6.381], [2.262, 4.402, 9.873], [5.611, 9.162, 11.917], [7.524, 7.031, 5.897], [5.185, 5.081, 12.103], [10.238, 1.148, 8.956], [2.306, 0.413, 6.522], [1.788, 1.844, 10.439], [7.704, 5.474, 6.235], [7.001, 9.549, 9.079], [0.225, 5.644, 6.028], [2.143, 3.384, 6.293], [7.676, 8.526, 6.459], [5.615, 3.677, 8.074], [6.231, 4.824, 5.828], [2.024, 1.841, 5.789], [4.795, 6.556, 9.929], [8.988, 2.386, 10.883], [0.423, 7.21, 5.572], [0.58, 5.734, 7.622], [1.295, 9.807, 5.857], [1.266, 4.502, 5.464], [0.193, 8.676, 6.297], [4.404, 6.368, 11.529], [8.927, 4.048, 10.775], [8.78, 1.494, 9.538], [0.353, 6.399, 12.796], [8.018, 8.162, 13.405], [3.87, 2.603, 11.822], [3.753, 1.151, 12.806], [9.184, 6.925, 20.702], [2.224, 5.521, 16.875], [7.434, 9.677, 22.475], [5.687, 8.388, 22.096], [4.05, 3.063, 17.924], [2.188, 4.405, 20.512], [3.961, 0.262, 18.923], [3.938, 1.995, 22.534], [0.472, 7.508, 15.155], [7.375, 3.017, 18.393], [8.857, 9.1, 14.482], [9.19, 3.146, 22.1], [0.436, 0.561, 21.001], [5.692, 4.396, 20.515], [0.44, 1.995, 22.529], [2.217, 5.463, 14.314], [0.463, 0.356, 18.702], [0.234, 0.135, 14.75], [9.185, 8.389, 22.094], [9.168, 9.397, 18.409], [3.931, 9.679, 22.47], [7.435, 7.237, 22.522], [9.173, 0.225, 16.776], [2.372, 0.511, 16.853], [3.909, 5.488, 18.875], [7.38, 8.306, 18.686], [7.436, 5.806, 20.995], [7.477, 1.492, 16.998], [7.472, 0.318, 18.784], [1.958, 3.042, 16.316], [5.649, 9.511, 18.41], [0.531, 2.972, 18.492], [2.309, 9.578, 18.404], [3.933, 7.239, 22.522], [3.936, 4.434, 22.467], [2.228, 4.096, 18.311], [0.512, 1.523, 16.963], [0.432, 9.68, 22.466], [3.934, 5.808, 20.995], [7.366, 6.842, 17.26], [7.411, 5.566, 18.896], [7.44, 1.993, 22.536], [3.937, 0.561, 21.008], [0.438, 4.436, 22.463], [3.985, 6.899, 17.335], [5.69, 9.647, 20.517], [2.187, 6.927, 20.698], [5.69, 3.143, 22.102], [2.189, 1.675, 20.713], [8.053, 4.038, 14.54], [5.686, 6.921, 20.705], [0.507, 8.376, 18.676], [2.184, 9.651, 20.512], [9.188, 4.4, 20.512], [2.189, 3.147, 22.098], [5.689, 1.672, 20.72], [4.038, 1.635, 16.331], [9.17, 7.856, 17.048], [9.187, 1.675, 20.716], [7.438, 0.558, 21.009], [0.375, 5.53, 18.744], [8.784, 5.312, 16.836], [3.996, 8.253, 18.789], [2.185, 8.391, 22.091], [2.324, 8.075, 16.957], [5.699, 4.206, 18.39], [0.435, 5.81, 20.99], [7.441, 4.433, 22.47], [9.18, 9.65, 20.515], [9.203, 4.117, 18.386], [0.542, 7.004, 17.24], [0.436, 7.24, 22.517], [5.634, 0.446, 16.894], [9.169, 4.263, 15.657], [4.054, 1.509, 14.398], [9.33, 2.847, 16.648], [7.893, 1.342, 14.872], [2.194, 5.21, 12.689], [1.094, 10.441, 13.374], [10.456, 8.943, 14.454], [5.65, 5.557, 16.953], [9.08, 0.129, 14.98], [8.119, 5.232, 13.403], [5.64, 8.051, 16.853], [6.131, 2.766, 15.928], [0.115, 4.879, 15.211], [5.185, 3.602, 12.317], [1.752, 4.471, 15.56]]}, "structure_after_r2SCAN": {"cell_angstrom": [10.5, 10.5, 28.0], "elements": "O O Si O Si O O O O O Si Si O O O O O O O Si O O Si O O O O O Si O O O O Si O Si O Si O O Si O O O Si O O O Si O Si Si Si Si Si O O O O O O O O O Si Si Si Si O Si O Si O O O Hf O O O O O O O Hf Hf O O O O O Hf Hf O O O O O O Hf Hf O O Hf O Hf O O Hf Hf O Hf Hf O O Hf O Hf O O Hf O O O O O O Hf O Hf O O Hf O O O Hf O Hf Hf O O Hf Hf O O Be O O O Be Be Be O Be Be O O O Be Be", "tags": "1110110010000111110001001100101010111010100110110100000000110000011111112122121211122221112122111121111112211221122212222121222211221112112221121111111111111111", "positions_angstrom": [[0.599, 8.979, 12.752], [10.172, 4.433, 9.699], [1.193, 0.708, 9.428], [2.556, 7.418, 8.933], [0.867, 6.107, 14.099], [6.284, 2.822, 12.943], [2.048, 0.667, 8.106], [3.734, 3.728, 6.172], [1.368, 9.692, 10.008], [0.396, 8.59, 7.889], [4.088, 7.032, 8.583], [5.14, 9.681, 7.054], [4.251, 5.845, 7.495], [2.347, 0.608, 12.676], [4.852, 0.042, 12.036], [8.834, 4.912, 12.092], [0.285, 7.454, 10.314], [8.858, 7.935, 12.012], [7.866, 5.01, 7.784], [4.957, 4.532, 6.857], [5.914, 10.472, 8.255], [8.083, 0.054, 9.745], [1.022, 4.642, 8.746], [4.654, 8.32, 7.793], [6.781, 9.119, 13.052], [6.266, 8.954, 10.394], [7.579, 8.41, 8.084], [7.849, 2.363, 8.523], [7.135, 2.752, 14.261], [9.134, 9.117, 6.012], [1.82, 3.81, 12.315], [1.551, 3.405, 7.834], [7.407, 4.302, 10.114], [1.189, 8.236, 9.237], [7.839, 6.724, 14.125], [10.455, 7.745, 11.854], [4.818, 7.807, 12.208], [7.139, 3.821, 8.603], [2.849, 6.294, 11.653], [9.204, 5.132, 5.64], [2.398, 3.206, 10.972], [6.347, 9.361, 5.978], [3.873, 10.435, 6.381], [2.288, 4.417, 9.84], [5.653, 9.136, 11.878], [7.524, 7.031, 5.897], [5.117, 5.08, 12.079], [10.21, 1.117, 8.966], [2.306, 0.413, 6.522], [1.749, 1.853, 10.406], [7.704, 5.474, 6.235], [7.001, 9.549, 9.079], [0.225, 5.644, 6.028], [2.143, 3.384, 6.293], [7.676, 8.526, 6.459], [5.615, 3.677, 8.074], [6.231, 4.824, 5.828], [2.024, 1.841, 5.789], [4.858, 6.584, 9.904], [8.988, 2.422, 10.886], [0.423, 7.21, 5.572], [0.58, 5.734, 7.622], [1.295, 9.807, 5.857], [1.266, 4.502, 5.464], [0.193, 8.676, 6.297], [4.418, 6.401, 11.472], [8.917, 4.084, 10.752], [8.764, 1.502, 9.554], [0.376, 6.375, 12.626], [8.036, 8.184, 13.391], [3.944, 2.572, 11.632], [3.829, 1.151, 12.637], [9.359, 6.927, 20.347], [2.365, 5.483, 16.593], [7.609, 9.68, 22.12], [5.862, 8.391, 21.74], [4.226, 3.054, 17.666], [2.364, 4.407, 20.157], [4.12, 0.272, 18.556], [4.113, 1.997, 22.179], [0.589, 7.481, 14.922], [7.568, 3.025, 18.105], [8.948, 9.135, 14.366], [9.365, 3.149, 21.745], [0.611, 0.563, 20.646], [5.867, 4.399, 20.16], [0.615, 1.997, 22.174], [2.398, 5.519, 14.116], [0.63, 0.349, 18.351], [0.349, 0.163, 14.576], [9.36, 8.392, 21.739], [9.32, 9.378, 18.081], [4.106, 9.682, 22.114], [7.61, 7.24, 22.167], [9.283, 0.234, 16.5], [2.523, 0.458, 16.516], [4.118, 5.505, 18.519], [7.529, 8.3, 18.265], [7.611, 5.808, 20.64], [7.613, 1.493, 16.746], [7.628, 0.309, 18.485], [2.163, 3.0, 16.003], [5.816, 9.474, 18.047], [0.717, 2.963, 18.165], [2.473, 9.549, 18.058], [4.108, 7.242, 22.166], [4.111, 4.437, 22.112], [2.418, 4.063, 18.006], [0.685, 1.481, 16.604], [0.607, 9.683, 22.111], [4.109, 5.81, 20.64], [7.538, 6.835, 16.792], [7.552, 5.596, 18.514], [7.615, 1.995, 22.181], [4.112, 0.563, 20.652], [0.613, 4.438, 22.108], [4.155, 6.891, 16.959], [5.865, 9.65, 20.162], [2.362, 6.93, 20.342], [5.865, 3.146, 21.747], [2.364, 1.678, 20.358], [8.139, 4.057, 14.388], [5.861, 6.924, 20.35], [0.678, 8.371, 18.388], [2.358, 9.653, 20.156], [9.363, 4.402, 20.157], [2.364, 3.149, 21.743], [5.864, 1.674, 20.365], [4.184, 1.616, 16.118], [9.363, 7.845, 16.758], [9.362, 1.678, 20.361], [7.613, 0.561, 20.653], [0.545, 5.52, 18.461], [9.03, 5.314, 16.536], [4.166, 8.243, 18.428], [2.36, 8.394, 21.736], [2.474, 8.045, 16.634], [5.899, 4.236, 18.015], [0.61, 5.812, 20.635], [7.616, 4.436, 22.115], [9.355, 9.653, 20.16], [9.402, 4.097, 18.067], [0.701, 6.979, 16.984], [0.612, 7.242, 22.162], [5.816, 0.423, 16.578], [9.366, 4.208, 15.393], [4.192, 1.554, 14.188], [9.512, 2.827, 16.336], [8.013, 1.367, 14.614], [2.409, 5.19, 12.547], [1.17, 10.421, 13.203], [10.534, 8.924, 14.291], [5.815, 5.548, 16.549], [9.183, 0.171, 14.782], [8.151, 5.299, 13.37], [5.782, 8.052, 16.472], [6.251, 2.786, 15.718], [0.3, 4.799, 14.918], [5.231, 3.594, 12.153], [1.921, 4.434, 15.286]]}, "run_times": ["melt and quench of 2 cells with the learned potential PET-MAD, 64 runs (160 atoms): 2,552 to 5,423 s each on 4 vCPUs (AMD EPYC, Intel Xeon).", "r²SCAN relaxation, 127 runs (160 atoms): 100 to 763 s each on 16 vCPUs (AMD EPYC, Intel Xeon).", "HSE06 single point, 4 runs (160 atoms): 381 to 795 s each on 16 vCPUs (AMD EPYC, Intel Xeon)."]}